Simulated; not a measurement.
{"film": "amorphous In–Ga–Zn oxide (In:Ga:Zn = 1:3:2)", "defect": "an oxygen vacancy", "method": "Plane-wave PAW DFT in VASP 6.6.1, with the potentials In_d, Ga_d_GW, Zn, O and H, at 450 eV, in a periodic amorphous cell of about 72 metal atoms, made self-consistent at the one k-point (¼, ¼, ¼). Each run begins with a rough one in PBEsol, which in a charged cell gives a BRMIX warning, as it starts from neutral atoms. Every run is a single point at a structure that r²SCAN relaxed in our DFT code, in a cell that a learned potential had quenched. A defect's structure is a minimum from a search about one site. It needn't be the lowest there, nor its charge the stable one. The cell has one defect for about 100 O, and a uniform background cancels any charge. Its O are matched to the perfect film's by the least movement, which also names any vacant site, and a distance from the defect is from the nearest of that site and its H. r²SCAN and LAK are meta-GGAs, and HSE06 is a screened hybrid. A quadrupole coupling, as NMR sees it, is C_Q = eQV_zz/h, where V_zz is the largest principal value in size of the electric field gradient at the nucleus, with the atoms at rest and no spin. η is that tensor's asymmetry, from 0 to 1, and near 1 the sign of C_Q means little. Q is 2.85783 for ²H, −25.58 for ¹⁷O, 772 for ¹¹⁵In, 107 for ⁷¹Ga and 122 for ⁶⁷Zn, in mb (Pyykkö, Mol. Phys. 116, 1328, 2018), the last good to 8%. The cores are frozen, so their polarisation is left out. The atoms described are any H, any hydroxyl's O, the nearest metal to any H on metal and, where electrons are trapped, the nearby metal or pair of metals whose spheres gain most s electrons in r²SCAN. Beside an H, those must also match the metals that hold the electrons in our DFT code. If that leaves no O or no metal, the most changed one is added, which is that within 4 Å whose 1s level the defect moves most, up or down. In, Ga and Zn count as bonded to O within 2.65, 2.35 and 2.5 Å, and to H within 2.45, 2.2 and 2.25, and H to O within 1.3.", "film's_making": "The film is modelled by 8 cubic, periodic and stoichiometric cells of 168 atoms, with no surface and no hydrogen of their own. A learned potential cooled each from a melt, at 10 K/ps from 1,900 to 700 K, at no pressure. r²SCAN relaxed the cells to zero pressure, though a cube keeps a shear stress of about 1 GPa, and aged them: it put a vacancy (neutral, and +2) or a proton at each O, or a hydride beside each metal atom, relaxed, undid that and relaxed again, and kept any form that was over 0.04 eV lower with no O–O or metal–metal bond. A wider search can still find lower ones. A sputtered or ALD film isn't made so, and its structure may differ.", "known_errors": "Against PySCF's r²SCAN with all electrons in 11 small molecules, the gradients at In, Ga and Zn were on average 10 to 12% too small with the usual potentials, and 2 to 4% with semicore ones, which free the next s and p shells. With either they were about 4% too small at O, and 3% too large at H. In four cells of amorphous InGaZnO₄, semicore potentials raised In's by 10%, Ga's by 9% and Zn's by 4%. No value here is corrected for that. In five defects' cells with the usual potentials, a cutoff of 600 eV or four k-points moved an element's in r²SCAN by under 1% on average. No larger cell was tried, and no second code has repeated a film.", "lab_check": "Against seven measured couplings of Zn, Ga and O in crystalline oxides and hydroxides, r²SCAN's median miss was 20%, which misses our bar of 15%, LAK's 20% and HSE06's 18%. r²SCAN's were 20 to 26% too small at three Ga, 43% at the one Zn, and up to 17% too large at three O. With semicore potentials, which we tried afterwards, its median miss was 18%. We found none at In or H, or in a film.", "series": "Quadrupole couplings: oxygen vacancies in amorphous In–Ga–Zn oxide (In:Ga:Zn = 1:3:2)", "cell": {"name": "cell 3, site 142", "atoms_with_no_defect": "In12 Ga36 Zn24 O96", "side_Å": 12.78, "film's_density_g/cm³": 5.48}, "charge": "0", "metals_about_the_vacant_site_in_the_perfect_film": "In2GaZn", "atoms_within_4_Å_of_the_defect_or_described_below,_by_their_numbers_in_this_cell,_xyz_in_Å": "the vacant site: 0.00 0.00 0.00; In 9: 1.03 0.51 -0.87; Ga 28: -0.63 -1.46 -0.17; In 11: -0.63 1.08 2.14; O 127: -2.38 -0.88 -0.05; Zn 48: -2.28 0.82 -0.91; O 114: -1.42 2.18 0.30; O 149: -0.38 -2.65 1.22; O 83: 2.93 0.56 0.07; O 115: 2.16 -2.09 -0.38; O 129: 0.84 2.61 -1.32; O 82: -0.51 -2.51 -1.70; O 122: -1.87 0.28 -2.71; O 95: 1.05 0.53 -3.10; O 125: 0.95 -0.04 3.19; O 152: 1.07 2.37 2.18; O 102: -2.22 -0.13 2.58; Ga 21: -0.62 3.62 -0.74; Ga 31: 3.66 -1.05 -0.42; In 6: 1.56 -3.31 1.37; Ga 17: -3.41 -1.16 1.54; Zn 54: -1.75 -1.77 -3.07", "nuclei": [{"nucleus": "¹⁷O of atom 114", "is": "the most changed O within 4 Å", "neighbours_(and_how_many_O_each_metal_has)": "Ga at 1.91 Å (4 O), Ga at 1.95 Å (4 O), Zn at 2.01 Å (4 O), In at 2.29 Å (5 O)", "from_the_defect_Å": 2.62, "in_the_perfect_film": "Ga at 1.88 Å (4 O), Ga at 1.91 Å (4 O), Zn at 2.00 Å (5 O), In at 2.30 Å (5 O)", "moved_from_there_Å": 0.09, "in_the_perfect_film_in_r²SCAN": {"C_Q_MHz": -1.96, "η": 0.76}, "C_Q_MHz": {"r²SCAN": -1.58, "LAK": -1.55, "HSE06": -1.67}, "η": {"r²SCAN": 0.77, "LAK": 0.74, "HSE06": 0.81}}, {"nucleus": "¹¹⁵In of atom 9", "is": "a metal with a share of the trapped electrons", "neighbours": "O at 2.12, 2.15 and 2.23 Å; nearest metal Ga at 2.67 Å", "from_the_defect_Å": 1.44, "in_the_perfect_film": "O at 2.06, 2.07, 2.10, 2.13 and 2.55 Å; nearest metal Ga at 2.93 Å", "moved_from_there_Å": 0.62, "s_electrons_gained_in_r²SCAN": 0.16, "in_the_perfect_film_in_r²SCAN": {"C_Q_MHz": 244, "η": 0.97}, "C_Q_MHz": {"r²SCAN": 316, "LAK": -322, "HSE06": 334}, "η": {"r²SCAN": 0.96, "LAK": 0.97, "HSE06": 0.98}}, {"nucleus": "⁷¹Ga of atom 28", "is": "a metal with a share of the trapped electrons", "neighbours": "O at 1.85, 1.85 and 1.86 Å; nearest metal In at 2.67 Å", "from_the_defect_Å": 1.6, "in_the_perfect_film": "O at 1.82, 1.83, 1.85 and 1.85 Å; nearest metal Zn at 2.87 Å", "moved_from_there_Å": 0.27, "s_electrons_gained_in_r²SCAN": 0.05, "in_the_perfect_film_in_r²SCAN": {"C_Q_MHz": 10.9, "η": 0.61}, "C_Q_MHz": {"r²SCAN": 8.9, "LAK": 8.1, "HSE06": 9.1}, "η": {"r²SCAN": 0.43, "LAK": 0.46, "HSE06": 0.42}}], "other_atoms_within_4_Å": {"columns": "the atom (and its neighbours), its distance from the defect in Å, C_Q in MHz in the perfect film in r²SCAN, the same here in r²SCAN, LAK and HSE06, and η here in r²SCAN", "rows": ["In 11 (5 O) 2.48 183 407 402 429 0.85", "O 127 (Ga2Zn) 2.54 3.84 4.19 3.88 4.37 0.29", "Zn 48 (4 O, was 5 O) 2.59 21.7 25.9 26.2 26.1 0.32", "O 149 (InGaZn) 2.94 4.73 4.97 4.59 5.15 0.26", "O 83 (InGaZn) 2.99 5.97 5.39 5.00 5.61 0.08", "O 115 (In2Ga) 3.03 3.99 4.29 4.08 4.46 0.62", "O 129 (InGa2) 3.04 3.54 3.78 3.52 3.98 0.22", "O 82 (InGaZn) 3.08 4.57 4.39 4.09 4.63 0.73", "O 122 (InZn3) 3.31 -3.07 -2.97 -2.80 -3.12 0.33", "O 95 (In2GaZn) 3.31 -2.54 -1.62 -1.58 -1.65 0.46", "O 125 (InGa2) 3.33 4.54 4.42 4.11 4.54 0.36", "O 152 (InGaZn) 3.39 4.77 4.90 4.63 5.08 0.37", "O 102 (InGa2) 3.41 4.97 5.10 4.64 5.39 0.69", "Ga 21 (4 O) 3.74 -17.7 -20.1 -20.1 -21.1 0.40", "Ga 31 (4 O) 3.83 -13.7 17.9 17.8 18.6 0.46", "In 6 (5 O) 3.91 -258 263 259 277 0.96", "Ga 17 (5 O) 3.91 -11.1 -10.8 -10.7 -11.2 0.90", "Zn 54 (5 O) 3.95 9.3 -8.0 -8.3 8.2 0.99"]}, "run_times": ["r²SCAN ground state, with core levels and field gradients, in VASP, 2 runs (167 to 168 atoms): 757 to 768 s each on 16 vCPUs (AMD EPYC).", "LAK ground state, with core levels and field gradients, in VASP (167 atoms): 1,078 s on 16 vCPUs (AMD EPYC).", "HSE06 ground state, with core levels and field gradients, in VASP (167 atoms): 2,007 s on 16 vCPUs (Intel Xeon)."]}